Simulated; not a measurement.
{"formula": "SrFe12O19", "space_group": "P6_3/mmc", "property": "the optical frequencies, with the atoms that move in each", "method": {"name": "lattice dynamics at Γ, starting from the crystal as relaxed in r²SCAN+U (U = 2.5 eV on Fe)", "program": "our DFT code", "run_in": "r²SCAN+U", "as_run": ["Our DFT code calculated the vibrations at Γ from displacements in r²SCAN+U, for the relaxed crystal, in its magnetic order."], "in_general": "The harmonic frequencies at the zone centre of the primitive cell are calculated in the ground state's own method and magnetic order, for a metal or an insulator. They leave out the longitudinal shift, anharmonicity and the rest of the zone, so they can't show that a crystal is stable. Against 15 or more crystals' measurements, r²SCAN's and HSE06's highest frequency was typically 2 or 3% off, more if soft. Our DFT code gives the force constants, or VASP the forces on displaced atoms, from which our own scripts take them. The scripts impose the crystal's symmetry and the acoustic sum rule, and find the modes."}, "notes": ["Our DFT code calculated the vibrations at Γ from displacements in r²SCAN+U, for the relaxed crystal, in its magnetic order."], "structure": {"cell": {"a": 5.901, "c": 23.041}, "sites": [["Sr", "2c", "1/3", "2/3", 0.25], ["Fe", "2a", 0, 0, 0], ["Fe", "2b", 0, 0, 0.25], ["Fe", "4f", "1/3", "2/3", 0.5272], ["Fe", "4f", "1/3", "2/3", 0.6909], ["Fe", "12k", 0.1688, 0.3376, 0.1092], ["O", "4e", 0, 0, 0.1521], ["O", "4f", "1/3", "2/3", 0.0553], ["O", "6h", 0.8181, 0.6362, 0.25], ["O", "12k", 0.1569, 0.3138, 0.5526], ["O", "12k", 0.4957, 0.9914, 0.1514]], "relaxed_in": "r²SCAN+U (U = 2.5 eV on Fe)", "starting_structure": "a measured one from the Crystallography Open Database"}, "values": {"lowest_optical_vibration_at_Γ_in_cm⁻¹": 49, "highest_vibration_at_Γ_without_the_longitudinal_shift_in_cm⁻¹": 730}, "notes_on_the_results": {"notes": ["Optical vibrations at Γ in cm⁻¹, each with the element that has the largest share of its kinetic energy: 49 (×2, 70% Fe), 51 (×2, 53% Sr), 59 (76% Fe), 64 (×2, 86% Sr), 65 (64% Fe), 73 (×2, 42% Sr), 86 (74% O), 86 (74% O), 87 (×2, 72% Fe), 97 (70% Fe), 104 (47% Sr), 111 (66% Sr), 119 (×2, 74% Fe), 129 (90% Fe), 129 (90% Fe), 135 (×2, 85% Fe), 142 (73% Fe), 144 (64% Fe), 144 (64% Fe), 151 (×2, 57% Fe), 161 (×2, 75% Fe), 163 (×2, 64% Fe), 167 (×2, 77% Fe), 169 (×2, 81% Fe), 174 (×2, 82% Fe), 186 (76% Fe), 186 (×2, 92% Fe), 187 (×2, 93% Fe), 198 (83% Fe), 206 (85% Fe), 208 (×2, 62% O), 210 (×2, 80% Fe), 211 (×2, 74% Fe), 212 (×2, 55% O), 213 (87% Fe), 214 (83% Fe), 219 (79% Fe), 235 (×2, 54% O), 236 (×2, 68% O), 237 (×2, 82% Fe), 258 (75% Fe), 264 (×2, 72% Fe), 271 (×2, 74% Fe), 276 (100% O), 276 (100% O), 283 (×2, 83% O), 285 (×2, 84% O), 285 (×2, 90% O), 285 (×2, 91% O), 295 (52% Fe), 299 (×2, 76% Fe), 302 (78% Fe), 313 (×2, 64% O), 316 (100% O), 316 (100% O), 318 (×2, 68% O), 318 (67% Fe), 323 (63% O), 325 (×2, 76% Fe), 334 (87% Fe), 335 (60% Fe), 344 (72% Fe), 345 (×2, 75% Fe), 353 (55% O), 354 (×2, 85% Fe), 358 (59% O), 360 (×2, 96% O), 361 (×2, 97% O), 363 (×2, 88% Fe), 382 (×2, 91% O), 387 (×2, 92% O), 392 (×2, 90% O), 399 (×2, 91% O), 403 (50% O), 409 (57% O), 412 (52% Fe), 426 (55% Fe), 427 (×2, 87% O), 428 (×2, 87% O), 428 (×2, 87% O), 429 (×2, 86% O), 450 (×2, 86% O), 450 (×2, 87% O), 452 (90% O), 452 (90% O), 452 (×2, 93% O), 452 (×2, 93% O), 453 (90% O), 453 (90% O), 457 (66% O), 468 (78% O), 470 (66% O), 477 (67% O), 490 (84% O), 497 (82% O), 507 (89% O), 507 (93% O), 515 (85% O), 534 (×2, 91% O), 535 (×2, 90% O), 535 (×2, 90% O), 536 (×2, 89% O), 549 (×2, 87% O), 550 (×2, 88% O), 550 (×2, 87% O), 552 (×2, 88% O), 586 (×2, 83% O), 587 (×2, 82% O), 602 (85% O), 609 (×2, 94% O), 610 (×2, 95% O), 611 (×2, 96% O), 613 (×2, 96% O), 613 (88% O), 614 (88% O), 663 (83% O), 669 (98% O), 670 (94% O), 685 (93% O), 687 (95% O), 693 (92% O), 693 (93% O), 694 (97% O), 696 (96% O), 730 (99% O), 730 (99% O). In a polar crystal these are the transverse frequencies.", "Each element's frequency in cm⁻¹, if one of its atoms moved in every primitive cell, all in step, with the other atoms held, as a root mean square over sites and directions: Sr 99, Fe 283 and O 455. The root mean square of all the frequencies at Γ, with the three acoustic ones as zero, is 392 cm⁻¹."]}, "run_times": {"this_calculation": ["Our DFT code, r²SCAN+U finite-difference Γ-point phonons with their ground state (64 atoms, 50 k-points, spin-polarised): 86 min on 16 vCPUs (AMD EPYC)."]}}